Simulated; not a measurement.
{"formula": "KAsH", "space_group": "C2/m", "property": "band gap", "method": {"name": "HSE06, without phonons or spin–orbit coupling, but for the values that name the coupling", "program": "dft", "known_error": "In our tests on 27 semiconductors to which it gave under 1 eV, HSE06 missed the measured gap by 0.2 eV on average."}, "notes": ["HSE06's band edges were sought on its k-mesh, at points where the ground state's bands lie at or near their edges, and where its own levels pointed to a narrower gap. So a place that symmetry doesn't fix is usually taken from those bands, and is only rough.", "Coordinates of k are in the reciprocal axes of the conventional cell."], "values": {"band_gap_eV": 0.85, "gap_type": "indirect", "valence_top_at": "zone-boundary point k = (1, 0, 0)", "conduction_bottom_at": "near k = (0.68, 0, 0.14)", "least_direct_gap_eV": 1.01, "least_direct_gap_at": "near k = (0.84, 0, 0.08)", "band_gap_with_spin_orbit_eV": 0.85}, "structure": {"cell": {"a": 11.686, "b": 5.191, "c": 4.627, "beta": 93.26}, "sites": [["K", "4i", 0.1259, 0, 0.2241], ["As", "4i", 0.4183, 0, 0.3141], ["H", "4i", 0.3318, 0, 0.5537]], "relaxed_in": "r²SCAN", "starting_structure": "a calculated one from the Alexandria database"}, "ground_state": {"method": "r²SCAN", "program": "dft", "energy_above_hull_meV_per_atom": 21, "band_gap_eV": 0.48, "magnetic_order": "none"}, "notes_on_the_results": {"notes": ["At their nearest, the two edges' k-points lie 0.25 Å⁻¹ apart.", "Spin–orbit coupling doesn't change the gap in r²SCAN on this structure, and so is taken not to change HSE06's.", "The remaining notes are on the crystal's structure and ground state.", "The crystal's relaxation began in space group P-1 with 6 atoms in the primitive cell, and ended within 0.03 Å of the higher symmetry of space group C2/m."]}, "run_times": {"this_property": ["HSE06 single point with band energies (6 atoms, 144 k-points, bands at 2 k-points): 30 s on 16 vCPUs (Intel Xeon).", "r²SCAN+SOC single point with band energies (6 atoms, 120 k-points, with a search for the band edges over many further k-points): 14 s on 16 vCPUs (Intel Xeon).", "Together these used 12 vCPU-minutes.", "Of these, the runs added for a study of the band edges with spin–orbit coupling (methods run: r²SCAN+SOC) used 3.7 vCPU-minutes.", "A calculation may also rest on runs that weren't added for it."]}}